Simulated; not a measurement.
{"material": "amorphous SiO₂/largely crystalline HfO₂ with an oxide layer of 75% Ra and 25% Dy", "family": "dipole layers between amorphous silica and largely crystalline hafnia", "design": {"dopant": "Ra", "codopant": "Dy", "share": 25}, "added_cations_1e14_per_cm2": {"Dy": 1.81, "Ra": 5.44}, "method": "Learned potentials made this structure. NEP89 quenched the two films, and PET-MAD relaxed them, and then, with every mass set to 25 u, melted the middle of the stack at 5000 K, held it at 3200 K for 4.5 ps, cooled it to 1400 K in 9 ps and then to 100 K, and relaxed it. r²SCAN in our DFT code at 500 eV (PAW, Γ point, dipole correction) then relaxed it for up to 12 steps, towards 0.12 eV/Å. Atoms tagged 0 stayed where the potentials put them, and those tagged 2 moved as one body. The undoped stacks' and crystalline oxides' values were calculated beforehand in our DFT code, with the same PAW files. A threshold shift is the vacuum step of a blank, which is the same stack with a layer of HfO₂, less this stack's. The learned potential is poor for open 4f shells, so it melted Y in place of Dy, and only the DFT relaxation tells the two apart. There Dy is trivalent, with its 4f electrons held in the core, so their levels are left out of the gap.", "check_against_measurements": "This method missed its check: for six elements, differences between mean shifts were 0.32 V off, where 0.25 was allowed and predicting no change gives 0.44. That supports a large change's direction, and not its size. The other quantities are unchecked. Measured with Dy alone, in other stacks: about −0.25 V from a 1 nm cap, of which an unknown share reached the interface (Van Elshocht et al., Journal of Vacuum Science and Technology B 27, 209, 2009). No measured shift was compared for Ra.", "limits": "There is no silicon channel, gate metal or fixed charge, and the layer was put at the interface by hand. The potentials have no explicit long-range electrostatics. PET-MAD's energies favour large dipoles more than r²SCAN's do, so it probably exaggerates differences between layers. The slab's free faces can set its gap. The melt's height is fixed by an assumed volume for each oxide, which the added thickness mostly repeats.", "note": "This is one small glass. Its step scatters from glass to glass by 0.6 to 1.2 V, depending on the layer, so only the mean of many is a prediction. A state's shares are as our DFT code divides it among the atoms, and another division would give other shares.", "caution": "Some of these results are doubtful; see the notes after them.", "zero_of_the_shifts": "The blank only adds HfO₂ to HfO₂, which should shift nothing, yet its vacuum step lies 0.26 ± 0.05 V from that of the stack with no layer, for an unknown cause. So the zero of these shifts is unsure by about that much, and those from the blank were mostly more negative than the measured ones.", "threshold_shift_of_all_cells_V": {"mean": -1.025, "standard_error": 0.08, "cells": 124, "mean_from_the_stack_with_no_layer": -0.768}, "r2SCAN": {"vacuum_step_hafnia_less_silica_eV": -0.702, "slab_gap_eV": 3.434, "highest_filled_state_shares": {"O": 0.93, "Si": 0.0, "Hf": 0.02, "Dy": 0.0, "Ra": 0.05}, "lowest_empty_state_shares": {"O": 0.53, "Si": 0.02, "Hf": 0.06, "Dy": 0.01, "Ra": 0.38}, "threshold_shift_V": -0.798, "largest_force_left_eV_per_angstrom": 0.115, "dopants": {"Dy": {"effective_coordination_number": 4.92, "oxygen_bond_angstrom": 2.199, "share_of_its_oxygens_on_Si": 0.36, "share_of_its_oxygens_on_Hf": 0.73}, "Ra": {"effective_coordination_number": 4.88, "oxygen_bond_angstrom": 2.725, "share_of_its_oxygens_on_Si": 0.17, "share_of_its_oxygens_on_Hf": 0.83}}, "Si_O_Si_bridges": 46, "oxygens_on_one_Si": 5, "O_O_bonds": 0}, "structure_from_the_learned_potentials": {"cell_angstrom": [10.5, 10.5, 30.0], "elements": "O Si O O O O Si O O O Si O O O Si O O Si O Si O Si O O O Si O Si Si O Si Si O O O O Si O O O O O Si O O O O O Si Si Si Si O O O O O O O O Si O O Si Si Si O O Si O Si O O Hf O Hf Hf Hf Hf O Hf O Hf Hf O O Hf O Hf O Hf O Hf O O Hf O O O Hf O Hf O O O O O O O O O O Hf O O O O O O O O O O O Hf Hf Hf O Hf O O Hf O O O O Hf O Hf O Hf O O O Dy O O Ra O Ra Ra O O Ra O O Dy Ra O O Ra", "tags": "01010000100110100100010101110100001000111101111011010101101111101001001111221122122112121211222211111221222112212122211112221221111212111222212111111111111111111", "positions_angstrom": [[2.121, 7.28, 5.239], [6.583, 9.513, 9.609], [10.264, 1.556, 7.974], [5.578, 1.395, 11.391], [2.691, 8.242, 7.729], [8.355, 8.876, 6.794], [4.831, 10.38, 6.123], [0.05, 10.174, 6.013], [6.958, 0.589, 9.3], [6.27, 8.581, 8.362], [0.687, 0.964, 6.75], [1.331, 0.723, 11.848], [1.499, 2.502, 9.825], [10.127, 7.461, 5.61], [3.307, 8.688, 13.042], [0.096, 8.623, 8.026], [5.405, 4.219, 6.389], [5.745, 4.725, 9.903], [1.073, 3.748, 7.579], [0.381, 2.865, 8.733], [3.674, 9.359, 5.544], [9.23, 3.29, 11.158], [3.021, 3.514, 5.716], [7.715, 8.902, 10.574], [0.8, 4.905, 5.255], [3.289, 4.532, 12.008], [6.403, 5.863, 12.971], [5.867, 7.19, 13.827], [0.868, 6.426, 5.823], [4.518, 4.552, 10.933], [1.425, 3.586, 6.004], [3.498, 0.993, 8.346], [4.831, 1.484, 5.649], [4.603, 10.494, 7.715], [6.366, 3.238, 9.634], [6.742, 6.724, 6.632], [9.913, 8.779, 6.564], [4.023, 2.496, 7.948], [3.459, 0.77, 9.952], [2.097, 5.559, 11.563], [8.897, 9.645, 12.788], [8.521, 4.457, 12.051], [6.857, 8.356, 6.876], [3.661, 7.763, 11.595], [1.614, 8.059, 12.618], [9.666, 3.586, 9.61], [6.92, 5.695, 10.467], [1.055, 6.288, 7.442], [2.194, 7.16, 11.319], [7.64, 5.794, 11.89], [1.317, 7.613, 8.332], [7.941, 8.59, 12.138], [0.813, 2.128, 5.601], [2.574, 9.448, 14.431], [2.126, 0.716, 7.493], [3.844, 10.176, 12.493], [2.71, 3.005, 12.049], [6.137, 9.443, 5.88], [8.126, 2.084, 11.181], [1.435, 7.437, 9.932], [4.454, 0.199, 11.101], [0.057, 2.943, 11.992], [3.823, 4.833, 13.461], [5.452, 5.758, 7.002], [6.771, 1.83, 10.316], [3.242, 7.932, 6.211], [4.287, 6.706, 6.396], [5.243, 9.475, 10.47], [4.372, 2.923, 6.404], [5.309, 5.519, 8.609], [1.427, 2.232, 11.425], [8.587, 7.068, 12.148], [7.82, 10.009, 21.108], [5.893, 7.864, 20.864], [2.602, 3.458, 22.74], [4.352, 4.873, 23.226], [3.947, 5.715, 19.218], [9.477, 8.716, 20.514], [4.352, 10.12, 23.239], [6.106, 5.985, 22.945], [6.151, 0.432, 20.122], [9.6, 3.455, 22.744], [0.852, 4.87, 23.226], [2.518, 8.816, 20.576], [4.702, 3.828, 15.96], [2.601, 0.733, 22.943], [7.981, 5.937, 19.403], [4.35, 8.746, 24.711], [0.797, 0.415, 18.94], [7.848, 3.497, 24.698], [6.213, 5.014, 16.675], [4.281, 4.575, 21.1], [9.602, 2.204, 24.328], [2.601, 8.707, 22.756], [4.348, 3.501, 24.696], [0.853, 10.118, 23.239], [3.04, 3.923, 18.919], [5.941, 6.016, 19.931], [1.047, 7.635, 16.298], [0.624, 5.916, 19.606], [9.671, 9.719, 18.764], [7.854, 4.87, 23.229], [0.851, 6.305, 24.756], [7.903, 7.361, 20.885], [4.352, 1.062, 24.756], [6.099, 3.46, 22.742], [6.099, 8.708, 22.756], [0.894, 7.488, 20.802], [7.411, 2.079, 20.265], [0.852, 1.06, 24.757], [0.854, 3.499, 24.696], [1.53, 0.762, 17.079], [2.602, 7.452, 24.335], [2.146, 6.321, 18.524], [7.857, 6.304, 24.759], [9.602, 0.727, 22.948], [6.104, 0.733, 22.945], [0.735, 9.992, 20.996], [2.182, 1.44, 19.956], [6.026, 0.71, 18.15], [9.544, 4.658, 19.047], [9.603, 5.983, 22.941], [9.6, 8.704, 22.754], [4.352, 6.306, 24.755], [6.109, 3.658, 20.502], [7.85, 10.118, 23.241], [6.102, 2.208, 24.326], [7.852, 4.583, 21.093], [2.833, 3.062, 20.715], [4.769, 2.083, 20.408], [1.019, 4.39, 20.973], [2.603, 2.209, 24.325], [4.468, 9.826, 21.082], [2.6, 5.985, 22.94], [2.391, 9.35, 18.656], [6.193, 8.928, 19.288], [1.52, 9.494, 16.121], [7.852, 1.059, 24.761], [9.603, 7.451, 24.335], [0.852, 8.746, 24.711], [6.104, 7.454, 24.337], [3.875, 7.321, 20.484], [7.847, 8.745, 24.712], [6.388, 3.972, 18.472], [0.423, 9.893, 13.147], [4.548, 6.197, 17.397], [7.47, 3.931, 15.638], [9.023, 7.805, 16.3], [7.358, 6.447, 17.614], [5.84, 3.152, 13.746], [8.217, 1.931, 17.246], [6.608, 8.452, 13.097], [10.119, 1.966, 18.904], [5.0, 8.717, 17.137], [4.313, 7.724, 13.986], [10.381, 9.989, 15.246], [9.453, 3.054, 20.578], [3.84, 1.978, 17.525], [9.59, 7.178, 19.037], [6.288, 6.85, 15.327], [2.575, 5.598, 15.616]]}, "structure_after_r2SCAN": {"cell_angstrom": [10.5, 10.5, 30.0], "elements": "O Si O O O O Si O O O Si O O O Si O O Si O Si O Si O O O Si O Si Si O Si Si O O O O Si O O O O O Si O O O O O Si Si Si Si O O O O O O O O Si O O Si Si Si O O Si O Si O O Hf O Hf Hf Hf Hf O Hf O Hf Hf O O Hf O Hf O Hf O Hf O O Hf O O O Hf O Hf O O O O O O O O O O Hf O O O O O O O O O O O Hf Hf Hf O Hf O O Hf O O O O Hf O Hf O Hf O O O Dy O O Ra O Ra Ra O O Ra O O Dy Ra O O Ra", "tags": "01010000100110100100010101110100001000111101111011010101101111101001001111221122122112121211222211111221222112212122211112221221111212111222212111111111111111111", "positions_angstrom": [[2.121, 7.28, 5.239], [6.622, 9.522, 9.607], [10.264, 1.556, 7.974], [5.602, 1.409, 11.378], [2.691, 8.242, 7.729], [8.355, 8.876, 6.794], [4.831, 10.38, 6.123], [0.05, 10.174, 6.013], [6.971, 0.601, 9.273], [6.27, 8.581, 8.362], [0.687, 0.964, 6.75], [1.441, 0.7, 11.859], [1.502, 2.454, 9.799], [10.127, 7.461, 5.61], [3.52, 8.567, 13.017], [0.096, 8.623, 8.026], [5.405, 4.219, 6.389], [5.782, 4.725, 9.916], [1.073, 3.748, 7.579], [0.381, 2.865, 8.733], [3.674, 9.359, 5.544], [9.269, 3.263, 11.152], [3.021, 3.514, 5.716], [7.769, 8.938, 10.559], [0.8, 4.905, 5.255], [3.384, 4.485, 12.09], [6.608, 5.884, 13.037], [6.177, 7.212, 13.952], [0.868, 6.426, 5.823], [4.636, 4.521, 11.018], [1.425, 3.586, 6.004], [3.498, 0.993, 8.346], [4.831, 1.484, 5.649], [4.603, 10.494, 7.715], [6.4, 3.243, 9.585], [6.742, 6.724, 6.632], [9.913, 8.779, 6.564], [4.023, 2.496, 7.948], [3.482, 0.756, 9.942], [2.224, 5.502, 11.529], [9.156, 9.628, 12.675], [8.585, 4.437, 12.041], [6.857, 8.356, 6.876], [3.829, 7.634, 11.584], [1.78, 8.011, 12.573], [9.684, 3.594, 9.601], [6.979, 5.68, 10.459], [1.055, 6.288, 7.442], [2.327, 7.096, 11.295], [7.748, 5.8, 11.861], [1.317, 7.613, 8.332], [8.137, 8.589, 12.099], [0.813, 2.128, 5.601], [2.775, 9.289, 14.381], [2.126, 0.716, 7.493], [3.939, 10.096, 12.461], [2.766, 2.976, 12.017], [6.137, 9.443, 5.88], [8.139, 2.083, 11.163], [1.531, 7.411, 9.917], [4.497, 0.2, 11.09], [0.092, 2.882, 11.966], [3.879, 4.738, 13.566], [5.452, 5.758, 7.002], [6.783, 1.842, 10.301], [3.242, 7.932, 6.211], [4.287, 6.706, 6.396], [5.273, 9.479, 10.437], [4.372, 2.923, 6.404], [5.309, 5.519, 8.609], [1.488, 2.206, 11.415], [8.735, 7.057, 11.987], [8.641, 9.86, 21.505], [6.764, 7.768, 21.216], [3.468, 3.287, 23.148], [5.218, 4.702, 23.634], [4.856, 5.563, 19.539], [10.356, 8.544, 20.961], [5.218, 9.949, 23.648], [6.972, 5.814, 23.354], [7.025, 0.309, 20.411], [10.467, 3.284, 23.152], [1.718, 4.699, 23.634], [3.383, 8.588, 21.057], [5.152, 4.057, 16.199], [3.468, 0.562, 23.352], [8.834, 5.8, 19.748], [5.217, 8.575, 25.12], [1.715, 0.233, 19.329], [8.714, 3.326, 25.107], [6.824, 5.057, 16.872], [5.167, 4.43, 21.506], [10.469, 2.033, 24.736], [3.467, 8.535, 23.164], [5.214, 3.33, 25.105], [1.719, 9.947, 23.648], [3.823, 3.817, 19.354], [6.834, 5.91, 20.304], [1.424, 7.907, 16.676], [1.477, 5.748, 19.98], [10.514, 9.611, 19.259], [8.72, 4.699, 23.638], [1.717, 6.133, 25.165], [8.758, 7.227, 21.271], [5.218, 0.89, 25.164], [6.965, 3.289, 23.15], [6.965, 8.537, 23.164], [1.738, 7.281, 21.224], [8.277, 1.976, 20.482], [1.718, 0.889, 25.166], [1.721, 3.328, 25.105], [2.458, 0.48, 17.4], [3.468, 7.28, 24.744], [2.962, 6.169, 18.861], [8.723, 6.133, 25.168], [10.468, 0.556, 23.357], [6.97, 0.562, 23.354], [1.605, 9.811, 21.442], [2.975, 1.326, 20.403], [6.883, 0.578, 18.448], [10.376, 4.479, 19.423], [10.469, 5.812, 23.35], [10.466, 8.533, 23.163], [5.218, 6.134, 25.164], [6.943, 3.519, 20.837], [8.716, 9.947, 23.65], [6.968, 2.037, 24.735], [8.707, 4.421, 21.449], [3.697, 2.926, 21.11], [5.633, 1.913, 20.795], [1.856, 4.244, 21.386], [3.469, 2.038, 24.734], [5.372, 9.629, 21.493], [3.467, 5.814, 23.349], [3.322, 9.268, 19.25], [7.049, 8.775, 19.586], [1.863, 9.64, 16.083], [8.718, 0.888, 25.17], [10.47, 7.28, 24.744], [1.718, 8.575, 25.12], [6.97, 7.282, 24.745], [4.746, 7.131, 20.845], [8.713, 8.574, 25.121], [6.751, 3.909, 18.785], [0.639, 9.846, 13.199], [5.379, 6.304, 17.809], [7.855, 3.747, 15.846], [9.36, 8.324, 17.207], [8.331, 6.077, 17.841], [6.136, 3.245, 13.906], [9.016, 2.109, 17.611], [6.887, 8.46, 13.159], [11.039, 1.804, 19.232], [5.345, 8.83, 17.644], [4.601, 7.682, 13.988], [10.693, 10.244, 15.336], [10.348, 2.879, 20.936], [4.723, 2.043, 17.811], [10.432, 7.038, 19.454], [6.626, 6.85, 15.452], [3.193, 5.806, 15.979]]}, "notes_on_the_results": {"known_limit": "Where our DFT code holds a lanthanide's 4f shell in the core, it uses pslibrary's PAW files with an added f projector. That projector was set by agreement with VASP, so a repeat in VASP isn't wholly independent. "}, "run_times": ["melt and quench of 2 cells with the learned potential PET-MAD, 64 runs (161 atoms): 2,037 to 5,938 s each on 4 vCPUs (AMD EPYC, Intel Xeon).", "r²SCAN relaxation in our DFT code, 127 runs (161 atoms): 320 to 2,757 s each on 16 vCPUs (AMD EPYC, Intel Xeon).", "HSE06 single point in our DFT code, 4 runs (161 atoms): 553 to 1,303 s each on 16 vCPUs (AMD EPYC, Intel Xeon)."]}